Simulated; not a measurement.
{"series": "Loss of acnac from M(acnac) as a radical, in the gas", "what_changes": "the central atom, M", "about": "These values are gathered from the members' own records, and the series may have further members that aren't given here. A pair of members is compared in the methods that have both. The methods disagree on it if two put it in opposite orders, each by more than any stated margin, and it's otherwise too close to tell if one is within that margin. Signs are counted likewise. A percentage is null where the mean size is within the margin. Agreement between methods doesn't show that they're right.", "quantities": [{"quantity": "the reaction's enthalpy at 298 K, in kJ/mol", "methods_and_checks": [{"for": ["Li(acnac)", "Ga(acnac)", "In(acnac)"], "about": "Single points, in Gaussian bases, on PBE0-D3(BJ) structures, with shared vibrational and spin–orbit terms. CCSD(T) is in a triple-zeta basis, with MP2's correction to quadruple zeta. A member may never have been made. The check that follows covers only the members that are marked as within it. On 36 measured main-group bond enthalpies (nearly all to H, halogens or alkyls, and none of them to Ga or In), ωB97M-V is off by a mean of 10 kJ/mol (3.1%), and passes the marks that were set beforehand."}, {"for": ["Cu(acnac)", "Ag(acnac)"], "about": "Single points, in Gaussian bases, on PBE0-D3(BJ) structures, with shared vibrational and spin–orbit terms. CCSD(T) is in a triple-zeta basis, with MP2's correction to quadruple zeta. A member may never have been made. The check that follows covers only the members that are marked as within it. On 30 measured transition metals' bond enthalpies (nearly all to F, Cl or methyl, and none of them to Zr or Hf), ωB97M-V is off by a mean of 18 kJ/mol (4.8%), and passes the marks that were set beforehand."}], "members": [{"member": "Li(acnac)", "ωB97M-V": 437.8, "PBE0-D3(BJ)": 419.0, "r²SCAN-D4": 417.9, "ωB97M(2)": 432.5, "CCSD(T)": 435.7}, {"member": "Cu(acnac)", "note": "ωB97M-V's reaction energy is 30 kJ/mol below CCSD(T)'s 372 (both electronic), so the main value is unsure. The DFT code warned of Cu in CCSD(T) (reference not lowest), so that method's value is less sure.", "ωB97M-V": 334.3, "PBE0-D3(BJ)": 319.1, "r²SCAN-D4": 348.3, "ωB97M(2)": 362.6, "CCSD(T)": 364.7}, {"member": "Ag(acnac)", "ωB97M-V": 226.6, "PBE0-D3(BJ)": 202.5, "r²SCAN-D4": 209.6, "ωB97M(2)": 228.2, "CCSD(T)": 223.0}, {"member": "Ga(acnac)", "ωB97M-V": 393.6, "PBE0-D3(BJ)": 390.5, "r²SCAN-D4": 395.7, "ωB97M(2)": 405.5, "CCSD(T)": 397.6}, {"member": "In(acnac)", "note": "In has a degenerate ground state, whose spin–orbit lowering (about 19 kJ/mol to first order) is treated only roughly, and may be missed in part or wholly. Every method shares that error.", "ωB97M-V": 342.7, "PBE0-D3(BJ)": 337.1, "r²SCAN-D4": 342.3, "ωB97M(2)": 352.9, "CCSD(T)": 345.5}], "agreement": {"margin": 4.0, "all methods": {"on_each_member's_sign": {"agree": 5, "disagree": 0}, "on_each_pair's_order": {"agree": 9, "disagree": 1}}, "PBE0-D3(BJ) against ωB97M-V": {"on_each_member's_sign": {"agree": 5, "disagree": 0}, "on_each_pair's_order": {"agree": 10, "disagree": 0}, "mean_difference": -13.4, "mean_absolute_difference_as_percent_of_the_mean_size": 3.9, "mean_absolute_difference_in_changes_between_members_as_percent_of_their_mean_size": 11.5}, "r²SCAN-D4 against ωB97M-V": {"on_each_member's_sign": {"agree": 5, "disagree": 0}, "on_each_pair's_order": {"agree": 9, "disagree": 1}, "mean_difference": -4.24, "mean_absolute_difference_as_percent_of_the_mean_size": 3.1, "mean_absolute_difference_in_changes_between_members_as_percent_of_their_mean_size": 18.0}, "ωB97M(2) against ωB97M-V": {"on_each_member's_sign": {"agree": 5, "disagree": 0}, "on_each_pair's_order": {"agree": 9, "disagree": 1}, "mean_difference": 9.34, "mean_absolute_difference_as_percent_of_the_mean_size": 3.3, "mean_absolute_difference_in_changes_between_members_as_percent_of_their_mean_size": 16.1}, "CCSD(T) against ωB97M-V": {"on_each_member's_sign": {"agree": 5, "disagree": 0}, "on_each_pair's_order": {"agree": 9, "disagree": 1}, "mean_difference": 6.3, "mean_absolute_difference_as_percent_of_the_mean_size": 2.5, "mean_absolute_difference_in_changes_between_members_as_percent_of_their_mean_size": 15.4}}}]}